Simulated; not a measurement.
{"formula": "HoIr2", "space_group": "Fd-3m", "property": "an error bar on a formation energy", "method": {"name": "BEEF-vdW's ensemble, starting from the crystal as relaxed in r²SCAN", "program": "VASP 6.6.1", "settings": {"compare": "elements"}, "run_in": "BEEF-vdW", "as_run": ["Energies in BEEF-vdW, by VASP. Each spread is one standard deviation over its ensemble of functionals, with the structures and densities held.", "The crystal was relaxed again in BEEF-vdW, without spin, as its ground state had no moments, and its volume grew by 2.8%."], "by_quantity": ["formation energy: BEEF-vdW, with its ensemble's spread"], "in_general": "The crystal, its elements and competing phases are relaxed in BEEF-vdW, a trained functional with an ensemble of variants (Wellendorff et al., 2012). Of our 124 nonmagnetic compounds, 65% had a measured enthalpy within one spread. BEEF-vdW's formation enthalpies were 0.18 eV per atom too shallow for insulators, 0.12 for carbides, nitrides and borides, and about right for intermetallics. The spread misses errors that all variants share, as in NiO. VASP gives the energies, their parts, forces and stresses, and ASE makes the ensemble's members from the parts. Our own scripts step the structures to their minima, take differences between phases, and work out the members' spread and shares.", "caveats": ["Our PAW files hold the 4f electrons of Ho in the core, as those of a trivalent ion, so its 4f moments and levels are left out unless a method treats that shell by name."]}, "notes": ["Energies in BEEF-vdW, by VASP. Each spread is one standard deviation over its ensemble of functionals, with the structures and densities held.", "It wasn't set against any competing phase."], "values": {"formation_energy_in_BEEF-vdW_in_eV_per_atom": -0.826, "spread_of_the_formation_energy_over_BEEF-vdW's_ensemble_in_eV_per_atom": 0.11}, "structure": {"origin_choice": 2, "cell": {"a": 7.507}, "sites": [["Ho", "8a", 0.125, 0.125, 0.125], ["Ir", "16d", 0.5, 0.5, 0.5]], "relaxed_in": "r²SCAN", "starting_structure": "a measured one from the Crystallography Open Database"}, "notes_on_the_results": {"notes": ["The crystal was relaxed again in BEEF-vdW, without spin, as its ground state had no moments, and its volume grew by 2.8%.", "Formation energy: −0.826 eV per atom, with a spread of 0.110, from hcp Ho (space group P6_3/mmc) and fcc Ir (space group Fm-3m)."], "on_the_method": {"uncertainty_of_the_calculation": {"formation energy": "0.11 eV per atom"}}}, "run_times": {"this_calculation": ["VASP, BEEF-vdW single point, 2 runs (6 atoms): 15 s (4×4×4 k-mesh, light settings) and 52 s (432 k-points) on 16 vCPUs.", "The learned potential PET-OMat, finite-difference Hessian to precondition DFT's relaxation (6 atoms): 12 s on 4 vCPUs (AMD EPYC).", "VASP, BEEF-vdW relaxation (6 atoms, 6×6×6 k-mesh, 3 steps): 85 s on 16 vCPUs (Intel Xeon).", "VASP, BEEF-vdW single point with its error ensemble, 3 runs: from 21 s (2 atoms, 2,250 k-points) to 55 s (6 atoms, 432 k-points) on 16 vCPUs, summing to 97 s.", "Together these used 67 vCPU-minutes."]}}